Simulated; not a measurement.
{"formula": "Sr2PdZn3", "space_group": "Pmm2", "property": "Bader charges", "method": {"name": "r²SCAN, with Bader's analysis of the density", "program": "our DFT code", "known_error": "In our tests on over 100 crystals, our DFT code's and VASP's mean charges of an element differed by 0.01 e in the median, and by about 0.3 e at most, in perchlorates, where our DFT code's match a calculation with all the electrons."}, "notes": ["Sites are numbered by element in the order of the structure's list, and are given only where an element's atoms differ by 0.05 e or more.", "A Bader charge is not an oxidation state: in a salt it's usually smaller, and in an alloy it also counts how the atoms share the space.", "Our own script averages the atoms' charges, and gives any maximum of the density on a bond between two like atoms of a non-metal or metalloid to those atoms.", "Electrons between the atoms, as in an electride, count as an atom's unless the density has a maximum there."], "structure": {"cell": {"a": 4.371, "b": 4.418, "c": 7.654}, "sites": [["Sr", "1a", 0, 0, 0], ["Sr", "1b", 0, 0.5, 0.4797], ["Pd", "1c", 0.5, 0, 0.3213], ["Zn", "1c", 0.5, 0, 0.6533], ["Zn", "1d", 0.5, 0.5, 0.1565], ["Zn", "1d", 0.5, 0.5, 0.8206]], "relaxed_in": "r²SCAN", "starting_structure": "a calculated one from the Alexandria database"}, "values": {"mean_charges_e": {"Sr": 1.36, "Pd": -1.19, "Zn": -0.51}, "charges_of_unlike_sites_e": {"Zn1": -0.47, "Zn2": -0.4, "Zn3": -0.66}, "mean_basin_volumes_Å3": {"Sr": 20.5, "Pd": 30.2, "Zn": 25.5}}, "ground_state": {"method": "r²SCAN", "program": "our DFT code", "energy_above_hull_meV_per_atom": 10, "magnetic_order": "none"}, "run_times": {"this_property": ["Our DFT code, r²SCAN single point with Bader charges (6 atoms, 630 k-points): 38 s on 4 vCPUs (AMD EPYC)."]}}